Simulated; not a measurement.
{"formula": "KAuZrS3", "space_group": "P2_1/m", "property": "effective masses", "method": {"name": "r²SCAN without spin–orbit coupling or phonons, as the bare bands' conductivity masses, averaged over each edge's carriers at 300 K", "program": "The DFT code and BoltzTraP2 26.3.1", "known_error": "In our tests against HSE06 with spin–orbit coupling, r²SCAN's mean masses were 8% off for the electrons of 12 semiconductors and 13% off for the holes of nine, which were mostly too light."}, "notes": ["A carrier's mass is the harmonic mean over directions.", "The distance to the next band is the least at one k-point, among the states within 0.1 eV of the edge.", "Spin–orbit coupling on its heavy atoms can change the masses markedly.", "Coordinates of k are in the reciprocal axes of the conventional cell."], "caution": "The crystal's structure or ground state is in some doubt; see the notes after the results.", "structure": {"cell": {"a": 8.468, "b": 3.735, "c": 9.56, "beta": 108.76}, "sites": [["K", "2e", 0.2127, 0.25, 0.2335], ["Au", "2e", 0.116, 0.25, 0.541], ["Zr", "2e", 0.6793, 0.25, 0.1562], ["S", "2e", 0.1235, 0.25, 0.8607], ["S", "2e", 0.5455, 0.25, 0.8689], ["S", "2e", 0.6917, 0.25, 0.4271]], "relaxed_in": "r²SCAN", "starting_structure": "a calculated one from the Alexandria database"}, "values": {"electron_mass_mₑ": 1.0, "electron_masses_by_direction_mₑ": {"along b": 0.54, "at 3° from [101]": 0.97, "at 5° from [10−1]": 16}, "electron_density_of_states_mass_mₑ": 1.5, "effective_density_of_conduction_states_at_300_K_per_cm3": 4.5e+19, "conduction_bottom_at": "zone-boundary point k = (0.5, 0, 0)", "distance_to_the_next_conduction_band_eV": 0.1, "hole_mass_mₑ": 0.87, "hole_masses_by_direction_mₑ": {"along b": 0.37, "along a": 1.8, "normal to the ab plane": 5.4}, "hole_density_of_states_mass_mₑ": 1.6, "effective_density_of_valence_states_at_300_K_per_cm3": 4.9e+19, "valence_top_at": "zone-boundary point k = (0.5, 0, −0.5)", "distance_to_the_next_valence_band_eV": 0.95}, "ground_state": {"method": "r²SCAN", "program": "dft", "energy_above_hull_meV_per_atom": 21, "magnetic_order": "none"}, "notes_on_the_results": {"notes": ["The remaining notes are on the crystal's structure and ground state.", "In r²SCAN, a gap as narrow as this crystal's is often half the real one, or less."]}, "run_times": {"this_property": ["r²SCAN single point with band energies, 6 runs (12 atoms, 84 k-points): from 13 s (bands at 59 k-points) to 40 s (bands at 320 k-points) on 16 vCPUs (Intel Xeon), summing to 2.1 min.", "BoltzTraP2, band interpolation and Boltzmann transport (12 atoms, 4 bands, 760 irreducible k-points): 23 s on 4 vCPUs (AMD EPYC).", "Together these used 35 vCPU-minutes."]}}